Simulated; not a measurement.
{"formula": "TmPtGe", "space_group": "Pnma", "property": "relaxed structure and formation energy", "method": {"name": "r²SCAN", "program": "our DFT code", "known_error": "On compounds of trivalent lanthanides with 4f in the core in our tests, it missed measured volumes by 1.5% and five formation enthalpies by 0.1 eV per atom on average. Its competing phases and elements may have used one too. Put on one zero, their energies agreed within 0.13 meV per atom in nine of ten, but about one magnetic run in fifty ended in another state."}, "notes": ["A learned potential took the relaxation's first steps, and DFT finished it. No distortion of lower symmetry was looked for, except any that an order of spins or orbitals brings, so the crystal may be unstable against one.", "The values with spin–orbit coupling rest on a further run, with no atom moved. All the others leave it out. In our tests on six compounds, our DFT code and VASP differed by 0.01 eV per atom on average in the coupling's effect on the formation energy. The coupling's change in the states at the Fermi level is from a coarse mesh of k-points, which in our tests left it up to 0.06 per eV per atom off.", "The hull is built from a list of measured and predicted phases of these elements, in the same method. Most of those were relaxed by a learned potential and then loosely by DFT, which in a few left the potential's cell as it was.", "The states at the Fermi level are averaged over about 0.1 eV.", "The formation energy is relative to hcp Tm (taken without spin, though weak 5d moments would lower it by about 25 meV per atom), fcc Pt and diamond Ge.", "Tm is calculated as trivalent, with its 4f electrons held in the core, so their moment and levels are left out. Its PAW file is pslibrary's, regenerated with an added f projector that was set by agreement with VASP.", "Holding 4f in the core leaves false steps in formation energy from one lanthanide to the next. The energy above the hull mostly cancels these steps. A frozen 4f shell overstates the lanthanides' contraction. In our r²SCAN tests against measured cells, insulators' volumes were typically 2% too large with Pr or Nd and 1 to 2% too small with Dy to Tm, against 0.5% too large with Y, La or Lu.", "Its values with spin–orbit coupling are our DFT code's without it, plus the changes that VASP finds in r²SCAN, since our DFT code can't add it with our PAW files that hold 4f electrons in the core."], "values": {"formation_energy_eV_per_atom": -1.244, "energy_above_hull_meV_per_atom": 0, "band_gap_eV": 0.0, "states_at_fermi_level_per_eV_per_atom": 0.36, "unenhanced_sommerfeld_coefficient_mJ_per_K2_per_mol_of_atoms": 0.86, "density_g_per_cm3": 12.93, "volume_Å3_per_atom": 18.7, "magnetic_order_without_4f_moments": "none", "formation_energy_with_spin_orbit_eV_per_atom": -1.224, "band_gap_with_spin_orbit_eV": 0.0, "states_at_fermi_level_with_spin_orbit_per_eV_per_atom": 0.37, "dimensions_of_bonding": 3, "is_polar": false, "nearest_neighbours_Å": {"Pt–Ge": 2.52, "Tm–Pt": 2.96}, "neighbours": {"Tm": "6 Pt at 2.96 to 3.20 Å, 6 Ge at 2.97 to 3.18 Å and 2 Tm at 3.52 Å", "Pt": "4 Ge (2 at 2.52, 1 at 2.56 and 1 at 2.74 Å) and 6 Tm at 2.96 to 3.20 Å", "Ge": "4 Pt (2 at 2.52, 1 at 2.56 and 1 at 2.74 Å) and 6 Tm at 2.97 to 3.18 Å"}, "shortest_distances_of_other_pairs_Å": {"Ge–Ge": 3.66, "Pt–Pt": 3.79}, "lowest_mixture_of_other_formulas": [{"formula": "Tm3Pt4Ge4", "space_group": "Immm", "share_of_atoms": 0.611, "formation_energy_eV_per_atom": -1.06, "structure_is_by_analogy": true}, {"formula": "Tm2PtGe2", "space_group": "C2/m", "share_of_atoms": 0.278, "formation_energy_eV_per_atom": -1.108, "structure_is_from": "Alexandria"}, {"formula": "TmPt", "space_group": "Pnma", "share_of_atoms": 0.111, "formation_energy_eV_per_atom": -1.453, "structure_is_from": "the Materials Project"}], "energy_above_that_mixture_meV_per_atom": -127}, "structure": {"cell": {"a": 6.911, "b": 4.312, "c": 7.53}, "sites": [["Tm", "4c", 0.0033, 0.25, 0.2042], ["Pt", "4c", 0.2941, 0.25, 0.9163], ["Ge", "4c", 0.1903, 0.25, 0.5899]], "relaxed_in": "r²SCAN", "before_relaxation": {"source": "a calculated one from the Materials Project", "space_group": "Pnma", "cell": {"a": 6.906, "b": 4.323, "c": 7.524}, "sites": [["Tm", "4c", 0.0029, 0.25, 0.2047], ["Pt", "4c", 0.2937, 0.25, 0.9162], ["Ge", "4c", 0.1907, 0.25, 0.5887]]}}, "notes_on_the_results": {"notes": ["Another structure of this formula, one built by analogy with a form of CePtGe, in space group Pmmn, lies 3 meV per atom below the crystal, which counts as a tie, and has nearly the same volume.", "The relaxed crystal is itself among the listed phases, one from the Materials Project, and the Materials Project or the COD lists a sample in its space group.", "No lower state came from starting with parallel spins."]}, "run_times": {"relaxation_and_ground_state": ["The learned potential PET-OMat, first guess at the structure, which DFT may not use (12 atoms): 10 s on 4 vCPUs (AMD EPYC).", "Our DFT code, r²SCAN single point, 4 runs (12 atoms): from 12 s (144 k-points, light settings) to 22 s (144 k-points, spin-polarised, light settings) on 4 vCPUs (AMD EPYC), summing to 72 s.", "Our DFT code, r²SCAN single point (12 atoms, 400 k-points): 12 s on 16 vCPUs (AMD EPYC).", "Our DFT code, r²SCAN relaxation, 2 runs (12 atoms): 18 s (168 k-points, 7 steps) and 20 s (400 k-points, 4 steps) on 16 vCPUs (AMD EPYC).", "Our DFT code, r²SCAN single point with band energies (12 atoms, 224 k-points, bands at 198 k-points): 17 s on 16 vCPUs (AMD EPYC)."]}}